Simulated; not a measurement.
{"formula": "Y2Ir3Al", "space_group": "R-3m", "property": "electric field gradients and quadrupole couplings", "method": {"name": "r²SCAN", "program": "dft", "known_error": "These runs use's own PAW data, which differ from the ground state's."}, "notes": ["The gradients are for atoms at rest. Vzz is the tensor's principal value of largest size. A coupling is the size of eQVzz/h, for the isotope's tabulated quadrupole moment Q (Stone, IAEA, INDC(NDS)-0833, 2021).", "Spin–orbit coupling is left out, which can move the gradients at and beside Ir. In our tests it moved some heavy elements' by next to nothing, and Bi's in Bi₂Se₃ by over half."], "caution": "Some of these results are doubtful; see the notes after them.", "values": {"sites": {"Y": {"Vzz_1e21_V_per_m2": 2.61, "asymmetry": 0.0}, "Ir": {"Vzz_1e21_V_per_m2": -29.9, "asymmetry": 0.98, "isotope": "191Ir", "quadrupole_coupling_size_MHz": 589, "highest_NQR_line_MHz": 338}, "Al": {"Vzz_1e21_V_per_m2": -2.82, "asymmetry": 0.0, "isotope": "27Al", "quadrupole_coupling_size_MHz": 10.0, "highest_NQR_line_MHz": 3.0}}}, "structure": {"cell": {"a": 5.572, "c": 11.931}, "sites": [["Y", "6c", 0, 0, 0.3726], ["Ir", "9d", 0.5, 0, 0.5], ["Al", "3a", 0, 0, 0]], "relaxed_in": "r²SCAN", "starting_structure": "a calculated one from the Alexandria database"}, "ground_state": {"method": "r²SCAN", "program": "dft", "energy_above_hull_meV_per_atom": 0, "magnetic_order": "none"}, "notes_on_the_results": {"notes": ["By Löwdin's projections in the DFT code, Ir's d orbitals hold 8.10 electrons, and dxy + dx²−y² − (dxz + dyz)/2 − dz² is +0.17, with z along the axis of Vzz. These counts move charge from anions to cations, so they compare only between sites with like neighbours, and to about 0.03 electron. A positive imbalance makes Vzz more positive, but uneven p orbitals, which aren't counted, often outweigh it.", "The gradient at Ir is less sure than the known error says.", "At Y and Al, a coarser mesh of k-points may change the gradient by up to a quarter, or by 0.04 × 10²¹ V/m² where it is small.", "Where the asymmetry is near 1, Vzz's sign and axis say little."]}, "run_times": {"this_property": ["r²SCAN single point with electric field gradients (6 atoms, 16×16×16 k-mesh): 38 s on 4 vCPUs (Intel Xeon).", "r²SCAN single point with electric field gradients on a coarser k-mesh as a check (6 atoms, 13×13×13 k-mesh): 54 s on 4 vCPUs (Intel Xeon).", "r²SCAN single point (6 atoms, 10×10×10 k-mesh): 20 s on 4 vCPUs (AMD EPYC).", "Together these used 7.5 vCPU-minutes."]}}